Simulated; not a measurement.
{"formula": "RbAgCoBr4", "space_group": "P2_1/m", "property": "band gap", "method": {"name": "HSE06, without phonons or spin–orbit coupling", "program": "dft", "known_error": "In our tests on 44 magnetic insulators of 3d metals, HSE06 missed the measured gap, mostly an edge of absorption, by 0.7 eV on average, and was usually too wide."}, "notes": ["Whether the gap is direct is judged in the zone of the magnetic cell, which is twice as large as the crystal's primitive cell and folds its bands.", "Excitations within a partly filled d shell can absorb light far below this gap.", "The remaining notes are on the crystal's structure and ground state.", "r²SCAN+U+rVV10 can choose the wrong magnetic order, or give one to a crystal that really has none."], "values": {"band_gap_eV": 3.57, "gap_type": "direct", "least_direct_gap_eV": 3.57, "sizes_of_the_largest_moments_within_atomic_spheres_μB": {"Co": 2.59}}, "structure": {"cell": {"a": 6.38, "b": 7.408, "c": 9.278, "beta": 107.21}, "sites": [["Rb", "2e", 0.2483, 0.25, 0.4295], ["Ag", "2e", 0.3342, 0.25, 0.9747], ["Co", "2e", 0.6974, 0.25, 0.817], ["Br", "2e", 0.842, 0.25, 0.6056], ["Br", "2e", 0.9701, 0.25, 0.0582], ["Br", "4f", 0.4425, -0.0018, 0.7815]], "relaxed_in": "r²SCAN+U+rVV10 (U = 2.3 eV on Co)", "starting_structure": "a calculated one from the Alexandria database"}, "ground_state": {"method": "r²SCAN+U+rVV10", "program": "dft", "energy_above_hull_meV_per_atom": 28, "band_gap_eV": 2.54, "magnetic_order": "antiferromagnetic"}, "run_times": {"this_property": ["HSE06 single point with band energies (28 atoms, 8 k-points, bands at 4 k-points, spin-polarised): 74 s on 32 vCPUs (Intel Xeon)."]}}